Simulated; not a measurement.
{"formula": "C2H18N8O8P2", "space_group": "P-1", "property": "effective masses", "method": {"name": "r²SCAN+rVV10 without spin–orbit coupling or phonons, as the bare bands' conductivity masses, averaged over each edge's carriers at 300 K", "program": "The DFT code and BoltzTraP2 26.3.1", "known_error": "We have no test on bands as narrow as its holes', whose masses depend strongly on the functional, and whose real carriers often hop as small polarons, while in our tests the electrons' masses of 12 semiconductors were 8% off HSE06's."}, "notes": ["A carrier's mass is the harmonic mean over directions.", "The distance to the next band is the least at one k-point, among the states within 0.1 eV of the edge.", "Values are capped at 50 mₑ. A heavier mass is only rough, and the interpolation's noise can make it far too light.", "Coordinates of k are in the reciprocal axes of the conventional cell.", "The remaining notes are on the crystal's structure and ground state.", "The gap in r²SCAN+rVV10 is typically 20 to 30% too narrow, by our tests."], "structure": {"cell": {"a": 6.736, "b": 6.649, "c": 7.363, "alpha": 84.74, "beta": 80.24, "gamma": 81.77}, "sites": [["C", "2i", 0.0567, 0.2425, 0.4457], ["H", "1a", 0, 0, 0], ["H", "1d", 0.5, 0, 0], ["H", "2i", 0.0752, 0.2329, 0.7211], ["H", "2i", 0.0888, 0.2382, 0.1655], ["H", "2i", 0.22, 0.7055, 0.6319], ["H", "2i", 0.221, 0.7159, 0.3945], ["H", "2i", 0.3142, 0.2156, 0.26], ["H", "2i", 0.4119, 0.3314, 0.6163], ["H", "2i", 0.4132, 0.086, 0.6369], ["H", "2i", 0.444, 0.488, 0.8447], ["P", "2i", 0.2874, 0.7487, 0.9995], ["O", "2i", 0.0572, 0.8239, 0.0336], ["O", "2i", 0.3086, 0.5829, 0.8544], ["O", "2i", 0.3624, 0.6537, 0.1741], ["O", "2i", 0.4071, 0.9213, 0.9067], ["N", "2i", 0.1536, 0.2425, 0.5897], ["N", "2i", 0.1608, 0.2318, 0.2765], ["N", "2i", 0.1454, 0.7494, 0.5231], ["N", "2i", 0.3668, 0.2147, 0.5606]], "relaxed_in": "r²SCAN+rVV10", "starting_structure": "a calculated one from the Materials Project"}, "values": {"electron_mass_mₑ": 0.82, "electron_masses_by_direction_mₑ": {"at 8° from the normal to the ab plane": 0.65, "at 3° from [110]": 0.9, "at 8° from [1−10]": 1.0}, "electron_density_of_states_mass_mₑ": 0.81, "effective_density_of_conduction_states_at_300_K_per_cm3": 1.8e+19, "conduction_bottom_at": "Γ", "distance_to_the_next_conduction_band_eV": 0.31, "hole_mass_mₑ": 3.4, "hole_masses_by_direction_mₑ": {"at 4° from b": 1.8, "at 5° from a": 3.2, "at 2° from the normal to the ab plane": "over 50"}, "hole_density_of_states_mass_mₑ": 4.5, "effective_density_of_valence_states_at_300_K_per_cm3": 2.4e+20, "valence_top_at": "zone-boundary point k = (0.5, 0, 0)", "distance_to_the_next_valence_band_eV": 0.37}, "ground_state": {"method": "r²SCAN+rVV10", "program": "dft", "energy_above_hull_meV_per_atom": 96, "magnetic_order": "none"}, "notes_on_the_results": {"notes": ["Holes, whose edge lies at the zone-boundary point k = (0.5, 0, 0): 1.78 mₑ at 4° from b, 3.18 at 5° from a and 75 at 2° from the normal to the ab plane, with a harmonic mean of 3.37. Their density-of-states mass, with all bands and valleys, is 4.55 mₑ. At the edge's own wavevector, the next band lies 0.53 eV lower. Among the states within 0.1 eV of the edge, that vertical distance falls to about 0.37 eV."]}, "run_times": {"this_property": ["r²SCAN+rVV10 single point with band energies, 5 runs (38 atoms, 36 k-points): from 14 s (bands at 92 k-points) to 23 s (bands at 320 k-points) on 16 vCPUs (AMD EPYC), summing to 99 s.", "BoltzTraP2, band interpolation and Boltzmann transport (38 atoms, 4 bands, 598 irreducible k-points): 7 s on 4 vCPUs (AMD EPYC).", "Together these used 27 vCPU-minutes."]}}